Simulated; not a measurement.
{"formula": "In2CrWO8", "space_group": "Cmmm", "property": "relaxed structure and formation energy", "method": {"name": "r²SCAN+U (U = 1 eV on Cr and 3 eV on W)", "program": "dft", "known_error": "On oxides and halides with a U in our tests, it missed measured formation enthalpies by 0.03 eV per atom and volumes by 1% on average. Its competing phases and elements may have used any of our builds. Put on one zero, their energies agreed within 0.13 meV per atom in nine of ten, but about one magnetic run in fifty ended in another state."}, "notes": ["A learned potential took the relaxation's first steps, and DFT finished it. No distortion of lower symmetry was looked for, except any that an order of spins or orbitals brings, so the crystal may be unstable against one.", "The values with spin–orbit coupling rest on a further run, with no atom moved and the spins started along c. All the others leave it out.", "The hull is built from a list of measured and predicted phases of these elements, in the same method. Most of those were relaxed by a learned potential and then loosely by DFT, which in a few left the potential's cell as it was.", "The energies of the metals with a U, and of O₂, F₂ and Cl₂, each have a shift that is fitted to measured formation enthalpies.", "A label such as O1 counts that element's sites, in the structure's order.", "The formation energy is relative to tetragonal In, Cr's fitted energy, W's fitted energy and O₂'s fitted energy.", "Our list of phases has no other structure of this formula, so none was compared.", "Its gap is called direct or indirect in the zone of the magnetic cell, which is twice as large as the crystal's primitive cell and folds its bands.", "The formation energy isn't corrected for spin–orbit coupling.", "r²SCAN+U can choose the wrong magnetic order, or give one to a crystal that really has none."], "caution": "Some of these results are doubtful; see the notes after them.", "structure": {"cell": {"a": 6.615, "b": 6.87, "c": 6.182}, "sites": [["In", "4k", 0, 0, 0.2457], ["Cr", "2b", 0.5, 0, 0], ["W", "2c", 0.5, 0, 0.5], ["O", "4g", 0.2231, 0, 0], ["O", "4h", 0.2121, 0, 0.5], ["O", "8n", 0, 0.3202, 0.2596]], "relaxed_in": "r²SCAN+U (U = 1 eV on Cr and 3 eV on W)", "before_relaxation": {"source": "a calculated one from the Alexandria database", "space_group": "Cmmm", "cell": {"a": 6.707, "b": 6.994, "c": 6.282}, "sites": [["In", "4k", 0, 0, 0.246], ["Cr", "2b", 0.5, 0, 0], ["W", "2c", 0.5, 0, 0.5], ["O", "4g", 0.2211, 0, 0], ["O", "4h", 0.2105, 0, 0.5], ["O", "8n", 0, 0.3203, 0.2593]]}}, "values": {"formation_energy_eV_per_atom": -1.991, "energy_above_hull_meV_per_atom": 73, "band_gap_eV": 0.82, "gap_is_direct": false, "least_direct_gap_eV": 0.83, "density_g_per_cm3": 7.02, "volume_Å3_per_atom": 11.71, "magnetic_order": "antiferromagnetic", "kind_of_order_is_decided_in_this_method": true, "net_moment_μB_per_formula_unit": 0.0, "band_gap_with_spin_orbit_eV": 0.82, "dimensions_of_bonding": 3, "is_polar": false, "nearest_neighbours_Å": {"Cr–O": 1.83, "W–O": 1.9, "In–O": 2.11}, "neighbours": {"In": "6 O (2 at 2.11, 2 at 2.12 and 2 at 2.20 Å) [InO₆ octahedron, angles 84 to 94°]", "Cr": "6 O (2 at 1.83 and 4 at 2.03 Å) [CrO₆ octahedron, uneven bonds, angles 75 to 105°]", "W": "6 O (2 at 1.90 and 4 at 1.93 Å) [WO₆ octahedron, angles 79 to 101°]", "O1": "1 Cr at 1.83 Å and 2 In at 2.12 Å", "O2": "1 W at 1.90 Å and 2 In at 2.11 Å", "O3": "1 W at 1.93 Å, 1 Cr at 2.03 Å and 1 In at 2.20 Å"}, "shortest_distances_of_other_pairs_Å": {"In–In": 3.04, "Cr–W": 3.09, "In–Cr": 3.64, "In–W": 3.66}, "lowest_mixture_of_other_formulas": [{"formula": "In2WO6", "space_group": "Pbcn", "share_of_atoms": 0.75, "formation_energy_eV_per_atom": -2.06, "structure_is_by_analogy": true}, {"formula": "CrO2", "space_group": "P4_2/mnm", "share_of_atoms": 0.25, "formation_energy_eV_per_atom": -2.077, "structure_is_from": "the Materials Project"}], "energy_above_that_mixture_meV_per_atom": 73}, "notes_on_the_results": {"notes": ["Through its 6 O, In shares edges with 2 In, and corners with 4 Cr and 4 W. Through its 6 O, Cr shares edges with 2 W, and corners with 8 In. Through its 6 O, W shares edges with 2 Cr, and corners with 8 In.", "Occupations of the d shells' natural orbitals, out of 1 for each spin, with U = 1 eV on Cr and 3 eV on W: Cr, majority 0.98, 0.97, 0.44, 0.39, 0.36 and minority 0.32, 0.28, 0.20, 0.15, 0.08; W, 0.40 × 2, 0.35, 0.34, 0.26 in both spins.", "The electrons with a U may settle in several states, and this is the lowest that a search found in this cell.", "In our tests on oxides of tetravalent or pentavalent Cr, so narrow a gap in r²SCAN with a U was typically a quarter of HSE06's. So it may be several times too narrow, though the only one that we could set against measurement was too wide."]}, "run_times": {"relaxation_and_ground_state": ["The learned potential PET-OMat, first guess at the structure, which DFT may not use (12 atoms): 9 s on 4 vCPUs (Intel Xeon).", "r²SCAN+U single point, 15 runs: from 9 s (12 atoms, 144 k-points, light settings) to 31 s (12 atoms, 256 k-points, spin-polarised) on 4 vCPUs (AMD EPYC), summing to 4.3 min.", "r²SCAN+U single point, 9 runs (24 atoms, spin-polarised): from 8 s (72 k-points, light settings) to 22 s (128 k-points) on 16 vCPUs (AMD EPYC), summing to 1.9 min.", "r²SCAN+U search for the lowest filling of the orbitals, 2 runs (spin-polarised, light settings): 21 s (24 atoms, 12 k-points) and 36 s (12 atoms, 3×3×3 k-mesh) on 4 vCPUs (AMD EPYC).", "r²SCAN+U relaxation (12 atoms, 144 k-points, spin-polarised, 7 steps): 13 s on 16 vCPUs (AMD EPYC).", "r²SCAN+U single point with band energies, 3 runs (24 atoms, spin-polarised): from 14 s (40 k-points, bands at 12 k-points) to 57 s (128 k-points, bands at 132 k-points) on 16 vCPUs (AMD EPYC), summing to 90 s.", "r²SCAN+U+SOC single point with band energies (24 atoms, 40 k-points, bands at 12 k-points): 38 s on 16 vCPUs (AMD EPYC).", "Together these used 90 vCPU-minutes."]}}